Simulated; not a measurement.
{"formula": "RuSi2", "space_group": "Cmce", "property": "electronic permittivity and Born charges", "method": {"name": "HSE06 perturbation theory, with the ions held, on the structure from r²SCAN", "program": "dft", "known_error": "In our tests of HSE06 on 19 crystals without moments, the electronic permittivity was typically 2% from the measured one, and at worst 35% too low."}, "notes": ["Those differ slightly, which adds to the error of any difference between the runs, and can by itself fail a check.", "The indices and the reflectance, at normal incidence, hold well below the gap and above the vibrations, and the polarisability is by Clausius and Mossotti's relation. A single permittivity is a mean over directions, and the single index and the reflectance follow from the mean electronic permittivity. The principal indices are listed lowest first, and the birefringence is their spread.", "Tensors have x along a and y in the plane of a and b, and a Born tensor is that of the atom at its site's listed position, with a row for each direction of the field. An element's sites are numbered in the structure's order.", "The structure's stability wasn't tested in HSE06.", "The remaining notes are on the crystal's structure and ground state.", "In an intermetallic compound, boride, carbide or silicide of a transition metal, the gap in r²SCAN can be too wide as well as too narrow."], "caution": "Some of these results are doubtful; see the notes after them.", "values": {"electronic_permittivity": 16.3, "refractive_index": 4.04, "principal_refractive_indices": [3.954, 4.072, 4.092], "birefringence": 0.138, "reflectance_below_the_gap": 0.364, "electronic_polarisability_Å3_per_formula_unit": 8.34, "electronic_permittivity_tensor": [[15.6, 0, 0], [0, 16.6, 0], [0, 0, 16.7]], "born_charges_e": [{"site": "Ru1", "mean": -6.85, "tensor": [[-6.97, 0, 0], [0, -6.66, 0.16], [0, 0.54, -6.93]]}, {"site": "Ru2", "mean": -6.82, "tensor": [[-6.02, 0, 0], [0, -7.28, -0.4], [0, -0.38, -7.15]]}, {"site": "Si1", "mean": 3.38, "tensor": [[3.28, -0.06, 0.16], [0.09, 3.34, -0.24], [-0.3, 0.14, 3.53]]}, {"site": "Si2", "mean": 3.45, "tensor": [[3.22, 0.34, 0.12], [-0.11, 3.62, 0.12], [-0.25, 0.21, 3.52]]}]}, "structure": {"cell": {"a": 10.136, "b": 8.071, "c": 8.172}, "sites": [["Ru", "8d", 0.2148, 0, 0], ["Ru", "8f", 0, 0.1887, 0.1829], ["Si", "16g", 0.1269, 0.0508, 0.7248], ["Si", "16g", 0.1277, 0.2227, 0.4441]], "relaxed_in": "r²SCAN", "starting_structure": "a calculated one from the Materials Project"}, "ground_state": {"method": "r²SCAN", "program": "dft", "energy_above_hull_meV_per_atom": 0, "magnetic_order": "none"}, "notes_on_the_results": {"notes": ["The field's k-mesh was a little too coarse. So HSE06's response is corrected by two thirds of the change that r²SCAN shows from that mesh to a converged one, since HSE06's electronic permittivity changed by about that share in our tests. Uncorrected, the mean electronic permittivity is 15.86.", "Where the gap without exact exchange is narrow or closed, as it is here, HSE06's electronic permittivity can be far off."]}, "run_times": {"this_property": ["HSE06 single point (24 atoms, 32 k-points): 28 s on 16 vCPUs (AMD EPYC).", "HSE06 DFPT permittivity and Born charges with their ground state (24 atoms, 32 k-points): 24 min on 32 vCPUs (AMD EPYC).", "r²SCAN DFPT permittivity and Born charges with their ground state (24 atoms, 32 k-points): 1.9 min on 16 vCPUs (AMD EPYC).", "r²SCAN DFPT permittivity and Born charges with their ground state (24 atoms, 128 k-points, further k-points of its own for the field's response): 6 s on one H100 GPU.", "Together these used 14 vCPU-hours and 6 s of an H100."]}}